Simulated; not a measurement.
{"formula": "CaZnNiF6", "space_group": "P4_2nm", "property": "lattice thermal conductivity", "of": {"temperature_K": 600}, "method": {"name": "the phonons' Boltzmann equation with three-phonon, four-phonon and isotope scattering but none by spins, and wave-like tunnelling between branches, on forces from r²SCAN+U", "program": "The DFT code, phono3py 4.13 and FourPhonon 1.3, with our own scripts for the force constants", "known_error": "In our tests near 300 K, some in PBEsol, crystals that were too anharmonic for this method or had imaginary modes came out at 0.3 to 4 times the measured value."}, "notes": ["The crystal is taken as perfectly ordered, and any mixing of its elements on one kind of site, as in a solid solution, would usually lower the conductivity, and greatly if their masses differ widely.", "An element's sites are numbered in the order in which the structure lists them.", "Wavevectors q are in the reciprocal axes of the conventional cell.", "The remaining notes are on the crystal's structure and ground state.", "In our tests on five chlorides and bromides, the gap in r²SCAN with a U was up to 1.5 eV too narrow. We have tested no fluoride, whose gap may be several eV too narrow.", "r²SCAN+U can choose the wrong magnetic order, or give one to a crystal that really has none."], "caution": "Some of these results are doubtful; see the notes after them.", "values": {"conductivity_W_per_m_K": null}, "structure": {"cell": {"a": 4.864, "c": 9.665}, "sites": [["Ca", "2a", 0, 0, 0], ["Zn", "2a", 0, 0, 0.3324], ["Ni", "2a", 0, 0, 0.6677], ["F", "4c", 0.1794, 0.1794, 0.5018], ["F", "4c", 0.205, 0.205, 0.8188], ["F", "4c", 0.2072, 0.2072, 0.1799]], "relaxed_in": "r²SCAN+U (U = 2.4 eV on Ni)", "starting_structure": "a calculated one from the Alexandria database"}, "ground_state": {"method": "r²SCAN+U", "program": "dft", "energy_above_hull_meV_per_atom": 45, "magnetic_order": "antiferromagnetic", "kind_of_order_is_decided_in_this_method": false}, "notes_on_the_results": {"notes": ["The conductivity isn't settled, since in displacements as large as thermal motion's at 600 K the cubic forces are 31.3% of the harmonic ones, and we trust force constants of the lattice at rest only up to 30%. The fitted force constants give no imaginary phonon.", "Its phonons' widths are on average 8.6% of their frequencies, where we trust this perturbation theory only up to 8%. The solution itself came to 2.24 W/(m K), as a mean over directions. That and the figures below may be far off, and count as no values. In our tests, crystals that were too anharmonic mostly came out at 0.4 to 0.9 times their measured conductivities, but CuI at 4 times. The force constants were fitted to the forces in 40 randomly displaced supercells, with Born charges found by perturbation theory with PBEsol+U, on the crystal as relaxed in that, with a U of 6.2 eV on Ni.", "By direction, the solution came to 2.04 W/(m K) in the plane of a and b, and 2.64 along c.", "The forces are those of the antiferromagnetic state that was calculated, at 0 K. Its spins then have less symmetry than the crystal, so the fit averages the force constants over their domains, and misses the harmonic forces by 0.7%. Heat that the spins carry is left out, and so is their scattering of phonons. That scattering would lower the lattice's part, above all where the spins are disordered. In our test at 300 K, MnF₂, MnO and MnTe, and NiO and Fe₂O₃ with a U, came out at 0.7 to 1.4 times their measured conductivities, but Cr₂O₃ at 3.4 times.", "The heat capacity is 3.13 MJ/(m³ K). In displacements as large as classical thermal motion's, the cubic forces are 31% of the harmonic ones. The strongest bonds set that figure, which says little of a loosely held atom. Over all the modes, most of which carry little heat, the phonons' widths are on average 8.6% of their frequencies. Four-phonon collisions make 26% of the scattering of those that carry the heat.", "Half of the heat is carried by phonons below 74 cm⁻¹, and nine tenths below 207, in a spectrum that reaches 526. Half is carried by free paths of over 3.6 nm, in modes that hold 1.9% of the heat capacity. Half is carried by phonons that are faster than 2.6 km/s, and half by those that live longer than 1.2 ps. These medians follow whichever modes still carry the heat, so more scattering can raise them.", "By frequency, in steps of 50 cm⁻¹ from zero, the shares of the heat are 33, 34, 13, 8, 6 and 2%, with 3% above 300. By branch, counted from the lowest at each wavevector, the first 6 carry 23, 20, 10, 6, 5 and 3%, and the other 48 together 34%.", "These are the 8 modes with the largest shares of the heat on this mesh of 405 wavevectors, each with its number of equivalent wavevectors, its frequency, speed and lifetime, and their joint share: branch 1 at q = (1/9, 0, 0), ×4, 20 cm⁻¹, 2.6 km/s, 19 ps, 3.4%; branch 3 at q = (0, 0, 1/5), ×2, 46 cm⁻¹, 6.6 km/s, 6.7 ps, 3.2%; branch 2 at q = (1/9, 0, 1/5), ×8, 38 cm⁻¹, 3.8 km/s, 5.3 ps, 3.1%; branch 2 at q = (1/9, 0, 0), ×4, 34 cm⁻¹, 4.2 km/s, 6.3 ps, 2.9%; branch 2 at q = (1/9, 1/9, 1/5), ×8, 43 cm⁻¹, 3.5 km/s, 6.0 ps, 2.7%; branch 1 at q = (1/9, 0, 1/5), ×8, 30 cm⁻¹, 2.8 km/s, 7.9 ps, 2.6%; branch 1 at q = (2/9, 1/9, 1/5), ×16, 45 cm⁻¹, 3.0 km/s, 2.9 ps, 1.7%; branch 4 at q = (1/9, 0, 1/5), ×8, 60 cm⁻¹, 5.6 km/s, 1.3 ps, 1.7%. The modes nearest Γ also stand for the longer waves that the mesh misses, so their shares, and those of the lowest frequencies, depend on the mesh. The four-phonon rates are sampled at random, so the lifetime and share of a mode that is scattered mostly that way can be far off.", "It would be 25% higher without four-phonon scattering, 1% higher with one isotope of each element, and the same by relaxation times, which treat every collision as resisting the flow. Tunnelling between modes gives 39% of it, or 0.89 W/(m K), which is left out of the shares of the heat above. Our own correction for the longest sound waves, which phono3py's mesh samples poorly, gives 7% of the conductivity. In grains of 100 nm, whose walls scatter every phonon, it is 2.11 W/(m K), or 94% as much. That includes 0.89 W/(m K) of tunnelling, which was calculated again with the walls' scattering added to the modes' widths. Of the heat in those grains, tunnelling aside, half is carried below 78 cm⁻¹ and nine tenths below 214, and the lowest three branches carry 49%. With tunnelling, the conductivity within such a grain is 1.93 W/(m K) along a, 1.93 along b and 2.46 along c. Tunnelling isn't calculated again for the mean values without four-phonon scattering and with one isotope of each element, but is held at 0.89 W/(m K).", "By the fitted force constants, the lowest optical mode at Γ is 43 cm⁻¹, moving the atoms mostly perpendicular to c, with 100% of its kinetic energy on F (39% on F1 and 31% on F3); and the lowest mode of the waves that double the cell, at Z, is 39 cm⁻¹, moving the atoms mostly perpendicular to c, with 38% of its kinetic energy on F (16% on F2 and 16% on F3), 22% on Zn, 21% on Ca and 19% on Ni. Under 40 cm⁻¹ the fit can be off by tens of cm⁻¹, and can hide a weak instability. A mode can be low because its atoms are heavy, so these shares needn't show which atom is held most loosely.", "At 600 K its phonons are strongly damped. Heat then also shifts their frequencies, which is left out, and can change the value by a third or more.", "A separate calculation of its harmonic spectrum, by frozen waves, found no imaginary mode at its own wavevectors.", "The remaining notes are on the crystal's structure and ground state.", "The magnetic order is undecided, since the lowest states are too close to rank with confidence.", "The gap depends on the order: in r²SCAN+U and on the same k-points, another state, with a net moment of 2.0 μB per formula unit, has a gap that is 0.20 eV narrower."]}, "run_times": {"this_property": ["Drawing of randomly displaced supercells: 3 s on 4 vCPUs (AMD EPYC).", "r²SCAN+U single point, 44 runs (spin-polarised): from 24 s (108 atoms, 4 k-points) to 2.2 min (180 atoms, 4 k-points) on 16 vCPUs, summing to 49 min.", "PBEsol+U single point (36 atoms, 24 k-points, spin-polarised): 40 s on 4 vCPUs (AMD EPYC).", "PBEsol+U single point (36 atoms, 90 k-points, spin-polarised): 50 s on 16 vCPUs (AMD EPYC).", "PBEsol+U relaxation (36 atoms, 24 k-points, spin-polarised, 4 steps): 21 s on 16 vCPUs (AMD EPYC).", "PBEsol+U single point with band energies, 3 runs (36 atoms, 90 k-points, spin-polarised): from 50 s (bands at 10 k-points) to 2.0 min (bands at 75 k-points) on 16 vCPUs (AMD EPYC), summing to 4.0 min.", "PBEsol+U DFPT permittivity and Born charges with their ground state (36 atoms, 24 k-points, further k-points of its own for the field's response, spin-polarised): 1.9 min on 16 vCPUs (AMD EPYC).", "phono3py and FourPhonon, phonon Boltzmann transport with three-phonon scattering and randomly sampled four-phonon processes, after a fit of force constants to given forces (18 atoms, 405 three-phonon q-points): 2.8 min on 16 vCPUs (AMD EPYC).", "Together these used 16 vCPU-hours."]}}